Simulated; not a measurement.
{"formula": "TlMo3Te3", "space_group": "P6_3/m", "property": "relaxed structure and formation energy", "method": {"name": "r²SCAN+rVV10", "program": "our DFT code", "known_error": "On compounds with a large volume per atom in our tests, it missed measured formation enthalpies by 0.06 eV per atom and volumes by 1.7% on average. Its competing phases and elements may have used any of our builds. Put on one zero, their energies agreed within 0.13 meV per atom in nine of ten, but about one magnetic run in fifty ended in another state."}, "notes": ["A learned potential took the relaxation's first steps, and DFT finished it. No distortion of lower symmetry was looked for, except any that an order of spins or orbitals brings, so the crystal may be unstable against one.", "The values with spin–orbit coupling rest on a further run, with no atom moved. All the others leave it out. In our tests on six compounds, our DFT code and VASP differed by 0.01 eV per atom on average in the coupling's effect on the formation energy.", "The hull is built from a list of measured and predicted phases of these elements, in the same method. Most of those were relaxed by a learned potential and then loosely by DFT, which in a few left the potential's cell as it was.", "In our tests the cohesive energies of 22 transition metals missed by 0.4 eV per atom on average, and a compound carries its elements' errors in proportion.", "Without spin–orbit coupling, which lowers free atoms of Tl, Pb, Bi and Po, the cohesive energy is too high.", "The states at the Fermi level are averaged over about 0.1 eV.", "The formation energy is relative to hcp Tl, bcc Mo and trigonal Te."], "values": {"formation_energy_eV_per_atom": -0.339, "energy_above_hull_meV_per_atom": 0, "cohesive_energy_eV_per_atom": 4.32, "band_gap_eV": 0.0, "states_at_fermi_level_per_eV_per_atom": 0.06, "unenhanced_sommerfeld_coefficient_mJ_per_K2_per_mol_of_atoms": 0.14, "density_g_per_cm3": 8.04, "volume_Å3_per_atom": 25.81, "magnetic_order": "none", "formation_energy_with_spin_orbit_eV_per_atom": -0.312, "band_gap_with_spin_orbit_eV": 0.0, "states_at_fermi_level_with_spin_orbit_per_eV_per_atom": 0.06, "dimensions_of_bonding": 3, "is_polar": false, "nearest_neighbours_Å": {"Mo–Mo": 2.63, "Mo–Te": 2.82, "Tl–Te": 3.56}, "neighbours": {"Tl": "9 Te (6 at 3.56 and 3 at 3.62 Å)", "Mo": "6 Mo (2 at 2.63 and 4 at 2.75 Å) and 4 Te (1 at 2.82, 1 at 2.83 and 2 at 2.88 Å)", "Te": "4 Mo (1 at 2.82, 1 at 2.83 and 2 at 2.88 Å) and 3 Tl (2 at 3.56 and 1 at 3.62 Å)"}, "lowest_mixture_of_other_formulas": [{"formula": "Mo3Te4", "space_group": "R-3", "share_of_atoms": 0.625, "formation_energy_eV_per_atom": -0.291, "structure_is_from": "the Materials Project"}, {"formula": "Tl2Te", "space_group": "C2/c", "share_of_atoms": 0.214, "formation_energy_eV_per_atom": -0.342, "structure_is_from": "the Materials Project"}, {"formula": "Mo", "share_of_atoms": 0.161}], "energy_above_that_mixture_meV_per_atom": -84}, "measured": ["Measured at an unlisted temperature: a = 9.428 Å and c = 4.583 Å (Hönle et al., Journal of the Less-Common Metals 71, 135, 1980; COD 1521172). The relaxed volume is 2.4% larger. In the measured cell, the relaxed fractional coordinates put every atom within 0.08 Å of its measured place.", "Measured: volume 25.20 Å³/atom (diffraction)."], "structure": {"cell": {"a": 9.542, "c": 4.582}, "sites": [["Tl", "2c", "1/3", "2/3", 0.25], ["Mo", "6h", 0.029, 0.1719, 0.25], ["Te", "6h", 0.3686, 0.3062, 0.25]], "relaxed_in": "r²SCAN+rVV10", "before_relaxation": {"source": "a measured one from the Crystallography Open Database", "space_group": "P6_3/m", "cell": {"a": 9.428, "c": 4.583}, "sites": [["Tl", "2c", "1/3", "2/3", 0.25], ["Mo", "6h", 0.038, 0.176, 0.25], ["Te", "6h", 0.369, 0.301, 0.25]]}}, "notes_on_the_results": {"notes": ["Through its 9 Te, Tl shares faces with 2 Tl and 3 Mo, edges with 6 Tl and 6 Mo, and corners with 15 Mo. Through its 4 Te, Mo shares a face with 1 Tl, edges with 2 Tl and 4 Mo, and corners with 5 Tl and 4 Mo (Mo–Te–Mo 56 to 106°).", "An estimate puts this formula's other structure higher. It rests on a stored DFT result in our DFT code's r²SCAN, shifted by a fit to the scale of our DFT code's r²SCAN+rVV10. Only the shift depends on a structure that a learned potential relaxed. The nearest is in space group P2_1/m, and is estimated to lie about 5 meV per atom higher.", "The relaxed crystal is itself among the listed phases, one from the Materials Project, and the Materials Project or the COD lists a sample in its space group.", "No lower state came from starting with parallel spins.", "It has no gap, as the valence and conduction bands overlap, by at least 0.21 eV.", "With spin–orbit coupling it has no gap, as the valence and conduction bands overlap by at least 0.21 eV. Without it there is none, as they overlap by at least 0.21 eV. The two overlaps come from different k-points, so a change in them needn't all be the coupling's."]}, "run_times": {"relaxation_and_ground_state": ["Our DFT code, r²SCAN+rVV10 single point, 3 runs (14 atoms): from 16 s (128 k-points, light settings) to 40 s (128 k-points) on 4 vCPUs (AMD EPYC), summing to 93 s.", "Our DFT code, r²SCAN+rVV10 single point, 2 runs (14 atoms, 128 k-points, spin-polarised, light settings): 10 to 12 s each on 16 vCPUs (AMD EPYC).", "Our DFT code, r²SCAN+rVV10 relaxation, 2 runs (14 atoms): 13 s (63 k-points, 6 steps) and 17 s (297 k-points, 2 steps) on 16 vCPUs (AMD EPYC).", "Our DFT code, r²SCAN+rVV10 single point with band energies, 3 runs (14 atoms, 112 k-points): from 14 s (bands at 58 k-points) to 35 s (bands at 283 k-points) on 16 vCPUs (AMD EPYC), summing to 63 s.", "Our DFT code, r²SCAN+rVV10 single point with density of states (14 atoms, 63 k-points, 504-point k-mesh for the density of states): 14 s on 16 vCPUs (AMD EPYC).", "Our DFT code, r²SCAN+rVV10+SOC single point with density of states (14 atoms, 63 k-points, 504-point k-mesh for the density of states): 39 s on 16 vCPUs (AMD EPYC).", "Our DFT code, r²SCAN+rVV10+SOC single point with band energies (14 atoms, 63 k-points, bands at 11 k-points): 22 s on 16 vCPUs (AMD EPYC).", "Together these used 57 vCPU-minutes."]}}